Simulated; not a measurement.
{"formula": "HfS3", "space_group": "Cmcm", "property": "surface energy and band edges", "of": {"face": "(1 7 0)", "termination": "S, with S at 0.95 Å, Hf at 1.86 Å, S at 2.32 Å, S at 3.26 Å, S at 3.51 Å, S at 3.82 Å, Hf at 4.17 Å, S at 4.63 Å and Hf at 5.47 Å beneath it as cut"}, "method": {"name": "r²SCAN+rVV10 on a slab, with HSE06 for the band edges that are marked so", "program": "dft", "known_error": "In our tests on ten faces, ionisation energies were on average 0.4 eV off in HSE06 and 0.8 in r²SCAN, and up to 1.1 and 1.7 too low (MgO), and seven faces' affinities 0.3 and 0.4 eV off on average, and up to 0.9 and 1.2; the surface energy is untested."}, "notes": ["Layers, chains or molecules can stay where the learned potential left them, with forces under the limit, so the outer atoms' moves are unsure.", "The cut isn't flat, but goes round some atoms.", "The cut breaks 2.8 Hf–S (2.71 Å) bonds per nm², for the two new faces together.", "The slab is bare and stoichiometric. A learned potential (PET-OMat) chose its cut and starting positions, from which r²SCAN+rVV10 relaxed it, with its middle held. A reconstruction may have been missed.", "The values leave out spin–orbit coupling.", "The remaining notes are on the crystal's structure and ground state.", "The gap in r²SCAN+rVV10 is typically 20 to 30% too narrow, by our tests."], "caution": "The crystal's structure or ground state is in some doubt; see the notes after the results.", "structure": {"cell": {"a": 5.1, "b": 18.193, "c": 3.596}, "sites": [["Hf", "4c", 0, 0.1742, 0.25], ["S", "4c", 0, 0.7239, 0.25], ["S", "8g", 0.2042, 0.9111, 0.25]], "relaxed_in": "r²SCAN+rVV10", "starting_structure": "a calculated one from the Alexandria database", "slab": {"atoms": 64, "thickness_A": 18.5, "surface_cell": {"a": 3.6, "b": 20.04, "gamma": 90.0}}}, "values": {"surface_energy_J_per_m2": 0.32, "ionisation_energy_eV": 5.95, "electron_affinity_eV": 4.72, "ionisation_energy_hse06_eV": 6.29, "electron_affinity_hse06_eV": 4.51, "gap_at_face_eV": 1.23, "tensile_surface_stress_averaged_over_directions_N_per_m": 0.2, "outer_atoms_move_out_from_slab_middle_A": {"S": -0.29}}, "ground_state": {"method": "r²SCAN+rVV10", "program": "dft", "energy_above_hull_meV_per_atom": 8, "magnetic_order": "none"}, "notes_on_the_results": {"notes": ["The remaining notes are on the crystal's structure and ground state.", "The crystal lies 8 meV per atom above another structure of this formula, one from the Materials Project in space group P2_1/m."]}, "run_times": {"this_property": ["The learned potential PET-OMat, first guess at the structure, which DFT may not use (8 atoms): 12 s on 4 vCPUs (AMD EPYC).", "The learned potential PET-OMat, screening and relaxations of candidate slabs, 3 runs (at most 128 atoms): from 42 s to 2.8 min (both of those: 1 face) on 16 vCPUs, summing to 5.8 min.", "r²SCAN+rVV10 relaxation in a fixed cell, 8 runs (cell with vacuum): from 6 s (16 atoms, 20 k-points, 4 steps) to 58 s (40 atoms, 5 k-points, 6 steps) on 16 vCPUs, summing to 3.7 min.", "r²SCAN+rVV10 single point, 8 runs: from 5 s (8 atoms, 66 k-points) to 44 s (24 atoms, 8 k-points, cell with vacuum) on 4 vCPUs (Intel Xeon), summing to 2.6 min.", "r²SCAN+rVV10 single point, 7 runs (cell with vacuum): from 8 s (40 atoms, 4 k-points) to 38 s (64 atoms, 6 k-points) on 16 vCPUs, summing to 2.4 min.", "r²SCAN+rVV10 single point with band energies, 4 runs (cell with vacuum): from 10 s (24 atoms, 24 k-points, bands at 37 k-points) to 1.9 min (64 atoms, 6 k-points, bands at 16 k-points) on 16 vCPUs, summing to 3.6 min.", "r²SCAN+rVV10 single point with band energies, 2 runs (8 atoms, bands at 1 k-point): 8 s (48 k-points) and 9 s (96 k-points) on 4 vCPUs (Intel Xeon).", "HSE06 single point with band energies (8 atoms, 96 k-points, bands at 1 k-point): 26 s on 16 vCPUs (AMD EPYC).", "HSE06 single point, 4 runs (cell with vacuum): from 16 s (16 atoms, 12 k-points) to 3.1 min (40 atoms, 4 k-points) on 16 vCPUs (Intel Xeon), summing to 6.7 min.", "Together these used 6.2 vCPU-hours.", "These runs were for 4 cuts of its faces together."]}}